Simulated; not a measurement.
{"formula": "Rb2NaTiOF5", "space_group": "I4mm", "property": "relaxed structure and formation energy", "method": {"name": "r²SCAN", "program": "dft", "known_error": "On oxides and halides in our tests, it missed measured formation enthalpies by 0.07 eV per atom and volumes by 1% on average. Its competing phases and elements may have used any of our builds. Put on one zero, their energies agreed within 0.13 meV per atom in nine of ten, but about one magnetic run in fifty ended in another state."}, "notes": ["A learned potential took the relaxation's first steps, and DFT finished it. No distortion of lower symmetry was looked for, except any that an order of spins or orbitals brings, so the crystal may be unstable against one.", "The hull is built from a list of measured and predicted phases of these elements, in the same method. Most of those were relaxed by a learned potential and then loosely by DFT, which in a few left the potential's cell as it was.", "In our tests the cohesive energies of 22 transition metals missed by 0.4 eV per atom on average, and a compound carries its elements' errors in proportion.", "A label such as F1 counts that element's sites, in the structure's order.", "Our list of phases has no other structure of this formula, so none was compared.", "In a wide-gap oxide of Ti, V, Nb, Ta, Mo or W, the gap in r²SCAN is typically 0 to 15% below the measured edge of absorption, by our tests."], "values": {"formation_energy_eV_per_atom": -3.307, "energy_above_hull_meV_per_atom": 0, "cohesive_energy_eV_per_atom": 4.76, "band_gap_eV": 4.55, "gap_is_direct": true, "least_direct_gap_eV": 4.55, "density_g_per_cm3": 3.86, "volume_Å3_per_atom": 15.17, "magnetic_order": "none", "dimensions_of_bonding": 3, "is_polar": true, "nearest_neighbours_Å": {"Ti–O": 1.7, "Ti–F": 1.94, "Na–F": 2.29, "Rb–F": 2.95}, "neighbours": {"Rb": "10 F (4 at 2.95, 2 at 2.99 and 4 at 3.05 Å) and 2 O at 3.00 Å [RbF₁₀O₂ cuboctahedron]", "Na": "5 F (1 at 2.29 and 4 at 2.30 Å) and 1 O at 2.39 Å [NaF₅O octahedron]", "Ti": "1 O at 1.70 Å and 5 F (4 at 1.94 and 1 at 2.12 Å) [TiOF₅ octahedron, uneven bonds, angles 84 to 96°]", "O": "1 Ti at 1.70 Å, 1 Na at 2.39 Å and 4 Rb at 3.00 Å", "F1": "1 Ti at 2.12 Å, 1 Na at 2.29 Å and 4 Rb at 2.99 Å", "F2": "1 Ti at 1.94 Å, 1 Na at 2.30 Å and 4 Rb (2 at 2.95 and 2 at 3.05 Å)"}, "shortest_distances_of_other_pairs_Å": {"Rb–Ti": 3.59, "Rb–Na": 3.65}, "lowest_mixture_of_other_formulas": [{"formula": "Rb3TiOF5", "space_group": "I4mm", "share_of_atoms": 0.435, "formation_energy_eV_per_atom": -3.246, "structure_is_from": "OQMD"}, {"formula": "Rb2TiF6", "space_group": "P-3m1", "share_of_atoms": 0.274, "formation_energy_eV_per_atom": -3.539, "structure_is_by_analogy": true}, {"formula": "NaF", "space_group": "Fm-3m", "share_of_atoms": 0.2, "formation_energy_eV_per_atom": -2.951, "structure_is_from": "the Materials Project"}, {"formula": "Rb2Ti6O13", "space_group": "C2/m", "share_of_atoms": 0.091, "formation_energy_eV_per_atom": -3.185, "structure_is_from": "the Materials Project"}], "energy_above_that_mixture_meV_per_atom": -45}, "structure": {"cell": {"a": 5.98, "c": 8.484}, "sites": [["Rb", "4b", 0, 0.5, 0], ["Na", "2a", 0, 0, 0.247], ["Ti", "2a", 0, 0, 0.7659], ["O", "2a", 0, 0, 0.9657], ["F", "2a", 0, 0, 0.5166], ["F", "8c", 0.2284, 0.2284, 0.7417]], "relaxed_in": "r²SCAN", "before_relaxation": {"source": "a calculated one from the Open Quantum Materials Database", "space_group": "I4mm", "cell": {"a": 5.887, "c": 8.335}, "sites": [["Rb", "4b", 0, 0.5, 0], ["Na", "2a", 0, 0, 0.2474], ["Ti", "2a", 0, 0, 0.7645], ["O", "2a", 0, 0, 0.9727], ["F", "2a", 0, 0, 0.5145], ["F", "8c", 0.2326, 0.2326, 0.7417]]}}, "notes_on_the_results": {"notes": ["Through its 1 O and 5 F, Na shares corners with 6 Ti. Through its 1 O and 5 F, Ti shares corners with 6 Na. That count leaves out Rb.", "The formation energy is relative to bcc Rb, bcc Na, ω-Ti (lower in r²SCAN than its usual form), O₂ molecules and F₂ molecules.", "No moments survive from a start with parallel spins.", "The band gap is direct, at Γ."]}, "run_times": {"relaxation_and_ground_state": ["The learned potential PET-MAD, first guess at the structure, which DFT may not use (10 atoms): 12 s on 4 vCPUs (Intel Xeon).", "r²SCAN single point, 2 runs (10 atoms): 10 s (75 k-points, spin-polarised) and 15 s (245 k-points) on 4 vCPUs.", "r²SCAN relaxation (10 atoms, 75 k-points, 5 steps): 18 s on 4 vCPUs (Intel Xeon).", "r²SCAN single point with band energies, 2 runs (10 atoms, 75 k-points): 5 s (bands at 3 k-points) and 23 s (bands at 59 k-points) on 4 vCPUs.", "Together these used 5.5 vCPU-minutes."]}}